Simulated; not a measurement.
{"material": "amorphous Si₁O₁.₂₂N₀.₅₂ on monolayer MoS₂", "family": "amorphous insulators on monolayer channels", "design": {"channel": "MoS2", "host": "Si", "guest": null, "share": 0.3, "nitrogen": 0.3}, "what": "one periodic stack of amorphous Si₁O₁.₂₂N₀.₅₂ and monolayer MoS₂, with two interfaces", "formula": "Mo12H8N26O61S24Si48", "method": "A stack is periodic, with one perfect trigonal prismatic sheet of 12 formula units between the two faces of a film of the insulator. The film was melted and quenched alone by the learned potential PET-MAD, with every mass set to 25 u, and four hydrogens on each face, which extra anions balance (two H₂O in an oxide). Restraints kept it within 21 Å, the anions apart, and each hydrogen on an anion near its face. That potential, with D3's dispersion, laid the sheet on the film and set the stack's height. Then r²SCAN+rVV10 relaxed its atoms for up to about eight steps at Γ, and r²SCAN at one other k-point lined up the sheet and the film's middle by the potentials at their atoms. The insulator's edges are medians over 6 cells of the glass alone, which PET-MAD quenched and r²SCAN relaxed. They are from PBE0 with 1/ε∞ of exact exchange, in one snapshot of PET-MAD's zero-point and 300 K vibrations. The sheet is cut from the 2H crystal, as r²SCAN+rVV10 relaxes that. Its edges are the free sheet's in HSE06, each moved as spin–orbit coupling moves r²SCAN's. The code is our DFT code, but for the crystal, the spin–orbit shifts and the glass's ε∞, which are VASP's.", "check_against_measurements": {"summary": "This method failed its check, against 20 barriers for holes by photoemission on MoS₂ and WS₂ of one or more layers. A change of insulator was 1.31 eV off (root mean square), where 0.5 was allowed and predicting no change gives 1.28. The values were 1.0 eV off, and the worst, one each of TiO₂ and ZnO, 2.5 eV. Three changes of channel on silica were 0.95 eV off, against 0.57. Six conduction edges by internal photoemission were from 0.4 eV too low to 1.4 eV too high. These figures are from before hydrogen was tethered to the anions in the melt. The channel's gap, which the barrier for electrons subtracts, is unchecked, as are the density, the permittivity and the bonds.", "properties": {}}, "caveats": ["The barriers rest on the dipoles of the film's faces, which the potential and the assumed amount of hydrogen set, and the standard errors leave that out. The potential feels no long-range field, and nothing keeps a film unpolarised. So a stack's barriers are for the film's middle, between faces whose own can differ by 2 eV. An insulator that is grown on a sheet may meet it quite differently, and its screening of the sheet's gap isn't included.", "A stack has a gap if r²SCAN gives it over 0.3 eV at its one k-point. The others are averaged in, and the mean is unsound if they are the majority.", "By our own rule, a cell is partly crystallised if its cations' strongest Bragg peak is over half a perfect crystal's. Glassy ones have 0.15 to 0.4 of it, and some lie between.", "The hybrid's gaps of these glasses can miss those of real films by about 2 eV either way. Silica's is 9.9 eV against a measured 8.9 (Afanas'ev and Stesmans, 2000).", "The quick quench leaves defects in some films, such as molecules of water, or silicon with under four anions."], "against_photoemission": "This very pair wasn't compared. In the check's SiO₂ on monolayer MoS₂, the insulator's conduction edge over the channel's valence edge is 1.41 eV above one group's measured value. In the check's SiO₂ on multilayer MoS₂, the insulator's conduction edge over the channel's valence edge is 0.97 eV above one group's measured value. Nitrogen moves the valence edge, and this design may miss by another amount.", "this_stack": {"electron_barrier_ev": 2.303, "hole_barrier_ev": 2.185, "r2scan_gap_at_one_k_point_ev": 0.051}, "mean_of_all_stacks": {"electron_barrier_ev": 2.7, "hole_barrier_ev": 1.786, "percent_with_a_gap": 62.5}, "partly_crystallised": false, "strongest_bragg_peak_of_the_cations": 0.234, "closest_pair_across_without_hydrogen": {"atoms": "S–O", "angstrom": 2.94}, "hydrogens_on_no_anion": 0, "oxygens_with_two_or_more_hydrogens": 1, "silicons_with_under_four_anions": 7, "quench_ps": 13.8, "structure_from_learned_potential": {"lattice_angstrom": [[11.0, 0.0, 0.0], [-5.5, 9.526, 0.0], [0.0, 0.0, 28.986]], "sites_fractional": [["Mo", 0.1656, 0.6716, 0.0562], ["S", 0.8293, 0.3362, 0.0029], ["S", 0.8307, 0.3378, 0.1102], ["Mo", 0.3304, 0.0046, 0.057], ["S", 0.9973, 0.6713, 0.0029], ["S", 0.9964, 0.6725, 0.1081], ["Mo", 0.1644, 0.1708, 0.0566], ["S", 0.8301, 0.8381, 0.0026], ["S", 0.8308, 0.8385, 0.1099], ["Mo", 0.3318, 0.5041, 0.0566], ["S", 0.9974, 0.1704, 0.0028], ["S", 0.9968, 0.1705, 0.11], ["Mo", 0.4974, 0.8375, 0.0567], ["S", 0.1647, 0.5038, 0.0029], ["S", 0.1642, 0.5033, 0.1096], ["Mo", 0.4971, 0.3379, 0.0574], ["S", 0.1652, 0.0057, 0.0027], ["S", 0.1636, 0.0049, 0.1103], ["Mo", 0.6642, 0.6711, 0.0565], ["S", 0.3314, 0.3376, 0.0033], ["S", 0.3302, 0.3377, 0.1105], ["Mo", 0.8299, 0.0039, 0.0565], ["S", 0.4975, 0.6711, 0.003], ["S", 0.4981, 0.6713, 0.1102], ["Mo", 0.6632, 0.1703, 0.057], ["S", 0.3317, 0.8385, 0.003], ["S", 0.3308, 0.8376, 0.1103], ["Mo", 0.8285, 0.5025, 0.0562], ["S", 0.4973, 0.1727, 0.0043], ["S", 0.497, 0.171, 0.1109], ["Mo", 0.9978, 0.8408, 0.056], ["S", 0.6626, 0.5035, 0.0029], ["S", 0.6645, 0.5054, 0.1104], ["Mo", 0.9965, 0.3365, 0.0563], ["S", 0.6632, 0.0042, 0.0032], ["S", 0.6638, 0.0038, 0.1104], ["N", 0.4841, 0.2074, 0.45], ["Si", 0.5914, 0.7797, 0.3975], ["O", 0.3519, 0.6743, 0.6455], ["N", 0.0845, 0.6002, 0.6152], ["O", 0.5327, 0.7649, 0.7137], ["O", 0.7591, 0.8723, 0.8487], ["O", 0.986, 0.4557, 0.4557], ["O", 0.6983, 0.6424, 0.6068], ["Si", 0.2539, 0.7282, 0.6237], ["N", 0.8482, 0.1131, 0.5021], ["Si", 0.7607, 0.9859, 0.8122], ["O", 0.4977, 0.0601, 0.3841], ["O", 0.555, 0.0165, 0.7443], ["O", 0.869, 0.4081, 0.657], ["O", 0.6245, 0.8359, 0.5972], ["Si", 0.9521, 0.817, 0.6743], ["Si", 0.3108, 0.1133, 0.3149], ["Si", 0.9995, 0.5627, 0.6681], ["O", 0.7558, 0.9236, 0.7601], ["O", 0.2445, 0.8342, 0.6617], ["O", 0.5621, 0.3862, 0.3725], ["N", 0.4563, 0.6881, 0.8313], ["N", 0.8947, 0.0158, 0.3398], ["O", 0.6272, 0.5388, 0.2947], ["Si", 0.9607, 0.2182, 0.7656], ["N", 0.1055, 0.9727, 0.6923], ["O", 0.6952, 0.4861, 0.6796], ["N", 0.4079, 0.0269, 0.9041], ["O", 0.5921, 0.0318, 0.4698], ["O", 0.3064, 0.045, 0.61], ["Si", 0.4961, 0.9793, 0.3379], ["Si", 0.6656, 0.9889, 0.6178], ["Si", 0.0345, 0.1328, 0.3072], ["O", 0.2179, 0.537, 0.3507], ["O", 0.752, 0.3978, 0.4235], ["Si", 0.184, 0.9364, 0.6453], ["N", 0.6171, 0.9631, 0.3032], ["N", 0.482, 0.4014, 0.7663], ["Si", 0.5379, 0.5194, 0.5044], ["O", 0.9449, 0.4116, 0.3651], ["Si", 0.002, 0.5287, 0.5642], ["N", 0.611, 0.2396, 0.8098], ["N", 0.9922, 0.906, 0.4083], ["Si", 0.6508, 0.6959, 0.3054], ["O", 0.2726, 0.4066, 0.5939], ["O", 0.6387, 0.324, 0.6072], ["N", 0.6925, 0.2584, 0.5238], ["Si", 0.6827, 0.1157, 0.7112], ["Si", 0.4917, 0.2664, 0.7822], ["Si", 0.9009, 0.0492, 0.5465], ["Si", 0.0021, 0.5943, 0.2505], ["O", 0.3109, 0.1399, 0.3706], ["O", 0.6002, 0.4971, 0.4562], ["Si", 0.11, 0.6137, 0.4676], ["Si", 0.688, 0.3907, 0.5565], ["O", 0.9224, 0.1088, 0.2638], ["Si", 0.5964, 0.3737, 0.4256], ["O", 0.6272, 0.6784, 0.5242], ["O", 0.1016, 0.7567, 0.2705], ["O", 0.0851, 0.7402, 0.4497], ["O", 0.037, 0.1558, 0.7337], ["O", 0.443, 0.2579, 0.2945], ["Si", 0.3965, 0.4109, 0.7205], ["O", 0.9569, 0.6749, 0.6881], ["Si", 0.701, 0.8677, 0.7087], ["Si", 0.1692, 0.5135, 0.7484], ["O", 0.16, 0.0925, 0.2972], ["N", 0.3534, 0.9804, 0.3069], ["Si", 0.4893, 0.7722, 0.3027], ["Si", 0.8765, 0.3652, 0.4153], ["Si", 0.415, 0.626, 0.6869], ["O", 0.0255, 0.8446, 0.6213], ["O", 0.5656, 0.4184, 0.5388], ["Si", 0.7858, 0.9832, 0.2921], ["Si", 0.2458, 0.3949, 0.362], ["N", 0.304, 0.5035, 0.7261], ["O", 0.829, 0.2123, 0.7383], ["N", 0.7102, 0.0059, 0.6743], ["Si", 0.1305, 0.1388, 0.6947], ["O", 0.8059, 0.1032, 0.5836], ["O", 0.421, 0.0561, 0.5293], ["Si", 0.3726, 0.0819, 0.4106], ["O", 0.0785, 0.1718, 0.6447], ["N", 0.4937, 0.5312, 0.6754], ["Si", 0.2388, 0.8049, 0.301], ["Si", 0.7471, 0.0607, 0.4522], ["O", 0.3916, 0.1003, 0.7758], ["O", 0.0646, 0.1521, 0.5571], ["Si", 0.8218, 0.224, 0.5381], ["Si", 0.5061, 0.4038, 0.3235], ["O", 0.2253, 0.6488, 0.7835], ["O", 0.3842, 0.9025, 0.8173], ["Si", 0.5214, 0.0575, 0.7961], ["N", 0.258, 0.6372, 0.4397], ["N", 0.5221, 0.0852, 0.9074], ["Si", 0.2785, 0.6831, 0.3826], ["O", 0.3214, 0.8238, 0.578], ["O", 0.9113, 0.1313, 0.8132], ["Si", 0.0493, 0.4216, 0.3236], ["N", 0.2537, 0.3789, 0.4172], ["O", 0.8572, 0.584, 0.2338], ["O", 0.0664, 0.3797, 0.7789], ["Si", 0.5459, 0.1393, 0.492], ["O", 0.0844, 0.6164, 0.1968], ["N", 0.7317, 0.9213, 0.4227], ["Si", 0.8532, 0.9033, 0.3847], ["O", 0.6302, 0.2143, 0.687], ["Si", 0.3642, 0.754, 0.8093], ["O", 0.85, 0.8885, 0.5554], ["O", 0.3392, 0.7441, 0.2808], ["N", 0.7805, 0.7779, 0.685], ["Si", 0.7043, 0.3572, 0.6582], ["N", 0.6986, 0.7499, 0.3616], ["O", 0.5519, 0.0355, 0.6051], ["N", 0.4551, 0.7991, 0.3643], ["O", 0.3857, 0.444, 0.3308], ["O", 0.1111, 0.6168, 0.5234], ["O", 0.9574, 0.3614, 0.5583], ["O", 0.2941, 0.2539, 0.6988], ["O", 0.818, 0.1994, 0.4201], ["N", 0.1031, 0.2984, 0.3273], ["O", 0.1952, 0.7516, 0.3562], ["O", 0.8495, 0.5218, 0.5579], ["O", 0.4906, 0.648, 0.4281], ["O", 0.3799, 0.493, 0.4979], ["Si", 0.1519, 0.2583, 0.5988], ["Si", 0.6636, 0.607, 0.6622], ["N", 0.0183, 0.4729, 0.2756], ["N", 0.7491, 0.8242, 0.2667], ["Si", 0.4019, 0.9939, 0.5807], ["O", 0.6381, 0.0189, 0.8236], ["O", 0.0912, 0.5456, 0.7076], ["Si", 0.1202, 0.8872, 0.4256], ["Si", 0.6978, 0.7558, 0.5715], ["Si", 0.3355, 0.5246, 0.447], ["H", 0.7747, 0.5397, 0.253], ["H", 0.8293, 0.8276, 0.2483], ["H", 0.0493, 0.6444, 0.1686], ["H", 0.108, 0.5456, 0.1872], ["H", 0.5503, 0.7469, 0.8474], ["H", 0.814, 0.9088, 0.8763], ["H", 0.7077, 0.299, 0.8229], ["H", 0.4432, 0.5953, 0.8195]]}, "structure_after_r2scan": {"lattice_angstrom": [[11.0, 0.0, 0.0], [-5.5, 9.526, 0.0], [0.0, 0.0, 28.986]], "sites_fractional": [["Mo", 0.1624, 0.6909, 0.0584], ["S", 0.8274, 0.3565, 0.0048], ["S", 0.8286, 0.3572, 0.1124], ["Mo", 0.328, 0.0238, 0.0589], ["S", 0.9945, 0.6909, 0.005], ["S", 0.9939, 0.6915, 0.111], ["Mo", 0.1616, 0.1911, 0.0587], ["S", 0.8281, 0.858, 0.0048], ["S", 0.8283, 0.858, 0.1125], ["Mo", 0.3298, 0.524, 0.0584], ["S", 0.9946, 0.1901, 0.0048], ["S", 0.9946, 0.1907, 0.1124], ["Mo", 0.4947, 0.8571, 0.0589], ["S", 0.1621, 0.5236, 0.0048], ["S", 0.1629, 0.5226, 0.1114], ["Mo", 0.4951, 0.3577, 0.0591], ["S", 0.1622, 0.025, 0.005], ["S", 0.1617, 0.0249, 0.1124], ["Mo", 0.6622, 0.6909, 0.0586], ["S", 0.3289, 0.3571, 0.0049], ["S", 0.3283, 0.3575, 0.1125], ["Mo", 0.8282, 0.0242, 0.0588], ["S", 0.4958, 0.6913, 0.0049], ["S", 0.4958, 0.6907, 0.1124], ["Mo", 0.6617, 0.1907, 0.059], ["S", 0.3285, 0.8574, 0.0051], ["S", 0.3277, 0.8569, 0.1126], ["Mo", 0.8268, 0.5225, 0.0585], ["S", 0.4954, 0.1916, 0.0058], ["S", 0.4946, 0.1903, 0.1127], ["Mo", 0.9951, 0.8595, 0.0585], ["S", 0.661, 0.5236, 0.0049], ["S", 0.6619, 0.5244, 0.1125], ["Mo", 0.9942, 0.3563, 0.0583], ["S", 0.6612, 0.024, 0.0052], ["S", 0.6613, 0.0236, 0.1126], ["N", 0.4989, 0.2068, 0.4483], ["Si", 0.5869, 0.7753, 0.396], ["O", 0.3585, 0.6764, 0.6438], ["N", 0.089, 0.597, 0.6149], ["O", 0.5358, 0.7606, 0.7124], ["O", 0.7592, 0.8694, 0.848], ["O", 0.9898, 0.4376, 0.4585], ["O", 0.7054, 0.6395, 0.6056], ["Si", 0.2577, 0.7275, 0.6223], ["N", 0.8542, 0.1101, 0.5003], ["Si", 0.7621, 0.9821, 0.8109], ["O", 0.535, 0.0852, 0.377], ["O", 0.5597, 0.0121, 0.7428], ["O", 0.8726, 0.4052, 0.6564], ["O", 0.6305, 0.8311, 0.5964], ["Si", 0.955, 0.8141, 0.6723], ["Si", 0.3132, 0.1044, 0.3173], ["Si", 0.0031, 0.5601, 0.6672], ["O", 0.7585, 0.9195, 0.759], ["O", 0.2467, 0.8314, 0.661], ["O", 0.574, 0.3845, 0.3711], ["N", 0.459, 0.689, 0.8344], ["N", 0.894, 0.0058, 0.3393], ["O", 0.6241, 0.5296, 0.293], ["Si", 0.9631, 0.2151, 0.7645], ["N", 0.107, 0.9708, 0.6904], ["O", 0.6962, 0.4807, 0.6782], ["N", 0.3394, 0.0204, 0.902], ["O", 0.5948, 0.0237, 0.4714], ["O", 0.313, 0.0451, 0.6103], ["Si", 0.5059, 0.9812, 0.3352], ["Si", 0.671, 0.9849, 0.616], ["Si", 0.0364, 0.1259, 0.3084], ["O", 0.2241, 0.5328, 0.3507], ["O", 0.7662, 0.4079, 0.4246], ["Si", 0.1879, 0.9347, 0.6441], ["N", 0.6175, 0.9511, 0.3001], ["N", 0.4789, 0.3936, 0.7641], ["Si", 0.5417, 0.5157, 0.5024], ["O", 0.9532, 0.4112, 0.3667], ["Si", 0.0072, 0.5238, 0.5637], ["N", 0.6029, 0.2305, 0.8101], ["N", 0.9725, 0.8752, 0.4086], ["Si", 0.6466, 0.6861, 0.3038], ["O", 0.2656, 0.4067, 0.5964], ["O", 0.6426, 0.32, 0.6057], ["N", 0.7001, 0.2562, 0.5226], ["Si", 0.6864, 0.1117, 0.7095], ["Si", 0.4879, 0.258, 0.7798], ["Si", 0.9064, 0.0447, 0.544], ["Si", 0.9984, 0.5882, 0.2528], ["O", 0.3186, 0.1293, 0.3727], ["O", 0.6009, 0.4938, 0.4541], ["Si", 0.1065, 0.6032, 0.467], ["Si", 0.6937, 0.3872, 0.5549], ["O", 0.9277, 0.102, 0.2637], ["Si", 0.6055, 0.3715, 0.4244], ["O", 0.6336, 0.6747, 0.5228], ["O", 0.1021, 0.752, 0.2699], ["O", 0.0631, 0.7125, 0.4477], ["O", 0.0407, 0.1527, 0.7335], ["O", 0.4441, 0.2482, 0.2951], ["Si", 0.3972, 0.4068, 0.7177], ["O", 0.958, 0.6714, 0.6864], ["Si", 0.7036, 0.8641, 0.7073], ["Si", 0.1729, 0.5107, 0.7474], ["O", 0.1632, 0.0875, 0.2997], ["N", 0.3561, 0.9723, 0.3071], ["Si", 0.4867, 0.7647, 0.3018], ["Si", 0.8809, 0.3617, 0.4163], ["Si", 0.4179, 0.6235, 0.6848], ["O", 0.03, 0.8417, 0.6197], ["O", 0.5722, 0.4162, 0.5372], ["Si", 0.7888, 0.9742, 0.2907], ["Si", 0.2483, 0.3889, 0.3628], ["N", 0.3052, 0.4999, 0.7233], ["O", 0.8322, 0.2095, 0.7369], ["N", 0.7151, 0.0025, 0.6728], ["Si", 0.1305, 0.1358, 0.6931], ["O", 0.8101, 0.0972, 0.582], ["O", 0.4292, 0.0603, 0.5296], ["Si", 0.3871, 0.0659, 0.4105], ["O", 0.0724, 0.1666, 0.6441], ["N", 0.4968, 0.5286, 0.6736], ["Si", 0.2389, 0.7976, 0.3006], ["Si", 0.7474, 0.055, 0.4507], ["O", 0.3941, 0.0932, 0.77], ["O", 0.0686, 0.1492, 0.5564], ["Si", 0.8291, 0.2219, 0.5361], ["Si", 0.5079, 0.3945, 0.3234], ["O", 0.2313, 0.6431, 0.7837], ["O", 0.3856, 0.9001, 0.8162], ["Si", 0.5217, 0.0515, 0.794], ["N", 0.2556, 0.6302, 0.4391], ["N", 0.454, 0.0721, 0.9038], ["Si", 0.277, 0.6809, 0.3825], ["O", 0.3235, 0.8238, 0.5769], ["O", 0.9121, 0.128, 0.8121], ["Si", 0.0544, 0.4184, 0.3248], ["N", 0.2579, 0.3748, 0.4179], ["O", 0.851, 0.5753, 0.2381], ["O", 0.0699, 0.3762, 0.7777], ["Si", 0.5517, 0.1367, 0.4909], ["O", 0.0684, 0.6048, 0.1974], ["N", 0.7281, 0.9154, 0.421], ["Si", 0.8478, 0.8905, 0.3839], ["O", 0.6339, 0.2106, 0.6857], ["Si", 0.3654, 0.7504, 0.8108], ["O", 0.8564, 0.8849, 0.5544], ["O", 0.3378, 0.7358, 0.2793], ["N", 0.7835, 0.7747, 0.6835], ["Si", 0.7076, 0.3533, 0.6566], ["N", 0.6899, 0.7423, 0.3596], ["O", 0.5562, 0.0306, 0.6046], ["N", 0.454, 0.7966, 0.3632], ["O", 0.3869, 0.4332, 0.3316], ["O", 0.1166, 0.6099, 0.5233], ["O", 0.9615, 0.3554, 0.5597], ["O", 0.2944, 0.2513, 0.6953], ["O", 0.8142, 0.1945, 0.4194], ["N", 0.104, 0.2921, 0.3284], ["O", 0.1887, 0.7378, 0.354], ["O", 0.8552, 0.5181, 0.5579], ["O", 0.4906, 0.6474, 0.4285], ["O", 0.384, 0.4912, 0.4981], ["Si", 0.1473, 0.2561, 0.5986], ["Si", 0.6669, 0.6029, 0.6606], ["N", 0.0213, 0.4692, 0.2768], ["N", 0.7504, 0.8148, 0.266], ["Si", 0.4074, 0.994, 0.5799], ["O", 0.6385, 0.0139, 0.8222], ["O", 0.0935, 0.5459, 0.708], ["Si", 0.0922, 0.8782, 0.4427], ["Si", 0.7038, 0.7521, 0.5698], ["Si", 0.3365, 0.5213, 0.4471], ["H", 0.7686, 0.5328, 0.2576], ["H", 0.8235, 0.8152, 0.2448], ["H", 0.037, 0.6445, 0.1715], ["H", 0.083, 0.5307, 0.1848], ["H", 0.5524, 0.7487, 0.8507], ["H", 0.8236, 0.9033, 0.8735], ["H", 0.6941, 0.2904, 0.8268], ["H", 0.4417, 0.5921, 0.8261]]}, "definitions": "The barrier for holes is the channel's valence edge less the insulator's, and that for electrons is the insulator's conduction edge less the channel's. By our own rule, the glass's valence edge passes over one filled level for every 20 anions, which in oxides usually puts it 0.2 to 0.7 eV under the highest, and with nitrogen can put it further. Its conduction edge passes over up to as many empty levels that are spread over fewer than ten atoms.", "run_times": ["r²SCAN and HSE06 on the channel in our DFT code, 2 runs (3 to 12 atoms): 8 to 30 s each on 16 vCPUs (AMD EPYC, Intel Xeon).", "melt, quench and vibrations of the glass with PET-MAD, 6 runs (118 atoms): 2,823 to 2,901 s each on 4 vCPUs (AMD EPYC).", "r²SCAN relaxation of the glass in our DFT code, 6 runs (118 atoms): 81 to 374 s each on 16 vCPUs (AMD EPYC, Intel Xeon).", "levels of the glass in our DFT code, once with HSE06 and twice with dielectric-dependent PBE0, 6 runs (118 atoms): 159 to 203 s each on 16 vCPUs (AMD EPYC).", "melt and quench of the film with PET-MAD, 16 runs (143 atoms): 2,606 to 3,207 s each on 4 vCPUs (AMD EPYC).", "relaxation of the sheet on the film with PET-MAD and D3, 16 runs (179 atoms): 239 to 822 s each on 4 vCPUs (AMD EPYC, Intel Xeon).", "r²SCAN+rVV10 relaxation of the stack in our DFT code, 16 runs (179 atoms): 53 to 170 s each on 16 vCPUs (AMD EPYC, Intel Xeon)."]}